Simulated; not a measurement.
{"formula": "Ti6Ga2N", "space_group": "I4/mmm", "property": "magnetic moments under pressure", "method": {"name": "r²SCAN, from cells of slightly less and more volume with the shape and atoms relaxed, at 0 K", "program": "dft", "known_error": "In our tests of r²SCAN on three strongly magnetic metals, the net moment's fall with pressure was within 12% of the measured one in two of them, but three times too small in YFe₂, and in 29 crystals whose d ln m/d ln V was 1 or more, another meta-GGA found no magnetic order in half, and typically differed by a factor of two in the rest."}, "caution": "Some of these results are doubtful; see the notes after them.", "values": {"log_moment_slope_with_log_volume": 3.72, "hydrostatic_bulk_modulus_GPa": 144}, "structure": {"cell": {"a": 5.896, "c": 7.666}, "sites": [["Ti", "4e", 0, 0, 0.2703], ["Ti", "8h", 0.2486, 0.2486, 0], ["Ga", "4d", 0, 0.5, 0.25], ["N", "2a", 0, 0, 0]], "relaxed_in": "r²SCAN", "starting_structure": "a calculated one from the Alexandria database"}, "ground_state": {"method": "r²SCAN", "program": "dft", "energy_above_hull_meV_per_atom": 62, "magnetic_order": "antiferromagnetic"}, "notes_on_the_results": {"notes": ["With 2% less and more volume (steps of 0.02 in ln V), and the shape and atoms relaxed, in the same magnetic order, the pressure changes by +3.01 and −2.77 GPa, which is a bulk modulus of 144 GPa. Each 1% of volume changes a by 0.32% and c by 0.36%.", "The integral of the spin density's size, which is 0.23 μB per atom, changes by −7.26% when squeezed and by +7.62% when stretched, so d ln m/d ln V is 3.72.", "Its elastic constants didn't settle whether the structure is mechanically stable, and these results are for it with its symmetry kept.", "The remaining notes are on the crystal's structure and ground state.", "Only some starts reach its moments, and DFT often gives such a metal moments that the real one lacks, so this one's may not be real."]}, "run_times": {"this_property": ["r²SCAN relaxation in a fixed cell, 7 runs (18 atoms, 360 k-points, spin-polarised): from 20 s (1 step) to 46 s (4 steps) on 16 vCPUs (AMD EPYC), summing to 3.2 min."]}}